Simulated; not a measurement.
{"material": "YInO₃/BaTiO₃ on La₀.₅Y₀.₅Al₀.₂₅In₀.₇₅O₃(001)", "family": "junctions of perovskite oxides", "design": {"substrate": "La0.5Y0.5Al0.25In0.75O3", "face": "001", "first": "YInO3", "second": "BaTiO3"}, "junction": "YInO₃/BaTiO₃ on La₀.₅Y₀.₅Al₀.₂₅In₀.₇₅O₃(001)", "structure": "perovskite", "substrate": "La₀.₅Y₀.₅Al₀.₂₅In₀.₇₅O₃", "face": "(001)", "method": {"program": "dft", "version": "0.2.0 for most permittivities and relaxations of superlattices", "settings": "PAW at 520 eV. Each layer is relaxed in r²SCAN as a strained bulk crystal. Its band edges are those of a dielectric-dependent hybrid, which is PBE0 with its share of exact exchange set once to the inverse of the layer's electronic permittivity in r²SCAN. r²SCAN adds the shifts from a finer k-mesh and from spin–orbit coupling. The potentials at the atoms of an r²SCAN superlattice line up the two layers, whose middles are held while the interfaces relax, and the barriers are the mean of its two interfaces'."}, "check_against_measurements": {"summary": "The barrier for holes was compared with five measured junctions (Schafranek et al., 2011; Treske et al., 2015; Baniecki et al., 2017; Kim et al., 2019; Hoffmann et al., 2026), which are too few for a verdict. Two of the five are photoemission values that their authors think 0.3 and 0.4 eV too small, and two more junctions were left out since laboratories disagree. Its mean error was 0.58 eV in a value, more than the measured values' mean size of 0.34 eV, and 0.43 eV in a change between two junctions, which beats predicting no change (0.73 eV) only through one of the five. Two barriers calculated as 1.1 eV were measured as 0.16 and 0.30 eV, and one calculated as −0.54 eV as 0.15 eV. HSE06, which hadn't been chosen beforehand, did better on the same five, with 0.37 eV in a value and 0.16 eV in a change. The barrier for electrons did worse than predicting no change, with a mean error of 1.2 eV on six junctions, whose values were derived from valence offsets and gaps, or from tunnelling fits that their authors call underestimates (Kim et al., 2017 and 2019; Cho et al., 2021). Alloys and the gaps are unchecked.", "properties": {"barrier for holes": {"bar": "missed, with too few cases, an error in a change of 0.43 eV, against a bar of 0.35 and 0.73 for predicting no change, and an error in a value of 0.58 eV, against a bar of 0.17", "least_change_taken_as_resolved": "0.75 eV"}}, "failed": {"barrier for electrons": "an error in a change of 0.83 eV, against a bar of 0.13 and 0.27 for predicting no change"}}, "warnings": "An alloy is one small ordered cell, the interfaces are undoped, and the atoms don't vibrate. Whether a layer could be grown, or would relax its strain, separate or take another structure, is untested. Each bulk layer keeps a centre of inversion, so a ferroelectric is calculated unpolarised. The superlattice's free planes can polarise. In five junctions with a titanate, barring their moves in the plane changed the r²SCAN line-up by up to 0.05 eV. Relaxed in the DFT code's r²SCAN, eleven alloys' lattice constants lay from 0.1% below to 0.8% above the interpolated ones, so an alloy's strains can be out by that much. Two B cations in equal amounts are in rock-salt order, whose gap may be far from a random alloy's. The layers share an AO plane at one interface and a BO₂ plane at the other, and the barriers are the mean of the two. Those planes leave no charge even where the cations' valences differ, so any electron gas is left out.", "definitions": "The barrier for electrons is the second layer's conduction edge less the first's, and that for holes is the first's valence edge less the second's. Of the four methods, the last is the result, and the only one that the check against measurements speaks of. The substrate only sets the lattice in the plane. Strain is positive under tension, against a lattice that in an alloy is interpolated linearly between calculated ones.", "barriers_from_the_first_layer_into_the_second_eV": {"r²SCAN": {"electrons": -1.64, "holes": 0.437}, "HSE06": {"electrons": -1.471, "holes": 0.468}, "dielectric-dependent hybrid": {"electrons": -1.673, "holes": 0.057}, "that hybrid with spin–orbit coupling": {"electrons": -1.685, "holes": 0.053}}, "calculated_alignment": "between straddling and staggered, as one barrier is under 0.1 eV", "layers": [{"material": "YInO₃", "is_an_ordered_model_of_an_alloy": false, "strains_along_the_cell_vectors_in_the_plane_percent": [-0.58, -0.58], "principal_strains_in_the_plane_percent": [-0.58, -0.58], "strain_along_the_growth_percent": 1.43, "mean_bonds_A": {"In–O": 2.165}, "mean_B_O_B_angles_degrees": {"in the plane": 138.1, "across the plane": 132.7}, "electronic_permittivity_r2scan": 4.22, "share_of_exact_exchange": 0.237, "orbitals_of_the_edges_r2scan": {"valence": {"O 2p": 0.941, "In 4d": 0.056}, "conduction": {"O 2s": 0.269, "O 2p": 0.133, "In 5s": 0.339, "Y 4s": 0.01, "Y 5s": 0.247}}, "gap_eV": {"r²SCAN": 3.375, "HSE06": 4.225, "dielectric-dependent hybrid": 4.829, "that hybrid with spin–orbit coupling": 4.828}, "structure_before_relaxing_A": {"symbols": ["O", "O", "O", "O", "O", "O", "O", "O", "O", "O", "O", "O", "In", "In", "In", "In", "Y", "Y", "Y", "Y"], "cell": [[5.643, 0.0, 0.0], [0.0, 5.643, 0.0], [0.0, 0.0, 8.055132]], "positions": [[1.269675, 1.551825, -0.20138], [4.091175, 1.269675, 0.20138], [1.551825, 4.373325, -0.20138], [4.373325, 4.091175, 0.20138], [0.282147, 0.0, 2.013783], [2.539353, 2.8215, 2.013783], [1.269675, 1.551825, 4.228946], [4.091175, 1.269675, 3.826186], [1.551825, 4.373325, 4.228946], [4.373325, 4.091175, 3.826186], [-0.282147, 0.0, 6.041349], [3.103647, 2.8215, 6.041349], [0.0, 0.0, 0.0], [2.8215, 2.8215, 0.0], [0.0, 0.0, 4.027566], [2.8215, 2.8215, 4.027566], [2.8215, 0.0, 2.013783], [0.0, 2.8215, 2.013783], [2.8215, 0.0, 6.041349], [0.0, 2.8215, 6.041349]]}, "structure_after_relaxing_A": {"symbols": ["O", "O", "O", "O", "O", "O", "O", "O", "O", "O", "O", "O", "In", "In", "In", "In", "Y", "Y", "Y", "Y"], "cell": [[5.643, 0.0, 0.0], [0.0, 5.643, 0.0], [0.0, 0.0, 8.142162]], "positions": [[1.083764, 1.734567, 7.533282], [3.905264, 1.086933, 0.60888], [1.737736, 4.556067, 7.533282], [4.559236, 3.908433, 0.60888], [0.802826, 0.385265, 2.03554], [2.018674, 3.206765, 2.03554], [1.083764, 1.734567, 4.679961], [3.905264, 1.086933, 3.462201], [1.737736, 4.556067, 4.679961], [4.559236, 3.908433, 3.462201], [4.840174, -0.385265, 6.106621], [3.624326, 2.436235, 6.106621], [0.0, -0.0, 0.0], [2.8215, 2.8215, 0.0], [0.0, -0.0, 4.071081], [2.8215, 2.8215, 4.071081], [2.933624, -0.328672, 2.03554], [-0.112124, 2.492828, 2.03554], [2.709376, 0.328672, 6.106621], [0.112124, 3.150172, 6.106621]]}}, {"material": "BaTiO₃", "is_an_ordered_model_of_an_alloy": false, "strains_along_the_cell_vectors_in_the_plane_percent": [-0.11, -0.11], "principal_strains_in_the_plane_percent": [-0.11, -0.11], "strain_along_the_growth_percent": 0.07, "mean_bonds_A": {"Ti–O": 1.996}, "mean_B_O_B_angles_degrees": {"in the plane": 180.0, "across the plane": 180.0}, "electronic_permittivity_r2scan": 6.04, "share_of_exact_exchange": 0.166, "orbitals_of_the_edges_r2scan": {"valence": {"O 2p": 1.0}, "conduction": {"Ti 3d": 1.0}}, "gap_eV": {"r²SCAN": 2.173, "HSE06": 3.223, "dielectric-dependent hybrid": 3.212, "that hybrid with spin–orbit coupling": 3.197}, "structure_before_relaxing_A": {"symbols": ["O", "O", "O", "O", "O", "O", "O", "O", "O", "O", "O", "O", "Ti", "Ti", "Ti", "Ti", "Ba", "Ba", "Ba", "Ba"], "cell": [[5.643, 0.0, 0.0], [0.0, 5.643, 0.0], [0.0, 0.0, 7.993095]], "positions": [[1.269675, 1.551825, -0.19985], [4.091175, 1.269675, 0.19985], [1.551825, 4.373325, -0.19985], [4.373325, 4.091175, 0.19985], [0.282118, 0.0, 1.998274], [2.539382, 2.8215, 1.998274], [1.269675, 1.551825, 4.196397], [4.091175, 1.269675, 3.796698], [1.551825, 4.373325, 4.196397], [4.373325, 4.091175, 3.796698], [-0.282118, 0.0, 5.994821], [3.103618, 2.8215, 5.994821], [0.0, 0.0, 0.0], [2.8215, 2.8215, 0.0], [0.0, 0.0, 3.996547], [2.8215, 2.8215, 3.996547], [2.8215, 0.0, 1.998274], [0.0, 2.8215, 1.998274], [2.8215, 0.0, 5.994821], [0.0, 2.8215, 5.994821]]}, "structure_after_relaxing_A": {"symbols": ["O", "O", "O", "O", "O", "O", "O", "O", "O", "O", "O", "O", "Ti", "Ti", "Ti", "Ti", "Ba", "Ba", "Ba", "Ba"], "cell": [[5.643, 0.0, 0.0], [0.0, 5.643, 0.0], [0.0, 0.0, 7.993716]], "positions": [[1.410785, 1.410812, 7.993655], [4.232285, 1.410688, 6.1e-05], [1.410715, 4.232312, 7.993655], [4.232215, 4.232188, 6.1e-05], [7.4e-05, 4.6e-05, 1.998429], [2.821426, 2.821546, 1.998429], [1.410785, 1.410812, 3.996919], [4.232285, 1.410688, 3.996797], [1.410715, 4.232312, 3.996919], [4.232215, 4.232188, 3.996797], [5.642926, -4.6e-05, 5.995287], [2.821574, 2.821454, 5.995287], [0.0, 0.0, 0.0], [2.8215, 2.8215, 0.0], [0.0, 0.0, 3.996858], [2.8215, 2.8215, 3.996858], [2.821514, -8e-06, 1.998429], [-1.4e-05, 2.821492, 1.998429], [2.821486, 8e-06, 5.995287], [1.4e-05, 2.821508, 5.995287]]}}], "superlattice": {"thicknesses_A": {"BaTiO₃": 22.0, "YInO₃": 26.5}, "atoms_held": [1, 3, 6, 8, 11, 14, 17, 20, 23, 26, 29, 31, 34, 36, 39, 42, 45, 48, 51, 53, 56, 59, 63, 66, 70, 73, 76, 79, 82, 85, 89, 92, 95, 98, 102, 105, 108, 111, 115, 118], "structure_before_relaxing_A": {"symbols": ["O", "O", "O", "O", "O", "O", "O", "O", "O", "O", "O", "O", "O", "O", "O", "O", "O", "O", "O", "O", "O", "O", "O", "O", "O", "O", "O", "O", "O", "O", "O", "O", "O", "Ti", "Ti", "Ti", "Ti", "Ti", "Ti", "Ti", "Ti", "Ti", "Ti", "Ti", "Ba", "Ba", "Ba", "Ba", "Ba", "Ba", "Ba", "Ba", "Ba", "Ba", "Ba", "O", "O", "O", "O", "O", "O", "O", "O", "O", "O", "O", "O", "O", "O", "O", "O", "O", "O", "O", "O", "O", "O", "O", "O", "O", "O", "O", "O", "O", "O", "O", "O", "O", "O", "O", "O", "O", "O", "O", "In", "In", "In", "In", "In", "In", "In", "In", "In", "In", "In", "In", "In", "Y", "Y", "Y", "Y", "Y", "Y", "Y", "Y", "Y", "Y", "Y", "Y", "Y"], "cell": [[5.643, 0.0, 0.0], [0.0, 5.643, 0.0], [0.0, 0.0, 48.444746]], "positions": [[1.410785, 1.410812, 48.444685], [1.410785, 1.410812, 7.993655], [1.410785, 1.410812, 15.987371], [4.232285, 1.410688, 7.993777], [4.232285, 1.410688, 15.987493], [1.410715, 4.232312, 48.444685], [1.410715, 4.232312, 7.993655], [1.410715, 4.232312, 15.987371], [4.232215, 4.232188, 7.993777], [4.232215, 4.232188, 15.987493], [7.4e-05, 4.6e-05, 1.998429], [7.4e-05, 4.6e-05, 9.992145], [7.4e-05, 4.6e-05, 17.985861], [2.821426, 2.821546, 1.998429], [2.821426, 2.821546, 9.992145], [2.821426, 2.821546, 17.985861], [1.410785, 1.410812, 3.996919], [1.410785, 1.410812, 11.990635], [1.410785, 1.410812, 19.984351], [4.232285, 1.410688, 3.996797], [4.232285, 1.410688, 11.990513], [4.232285, 1.410688, 19.984229], [1.410715, 4.232312, 3.996919], [1.410715, 4.232312, 11.990635], [1.410715, 4.232312, 19.984351], [4.232215, 4.232188, 3.996797], [4.232215, 4.232188, 11.990513], [4.232215, 4.232188, 19.984229], [5.642926, 5.642954, 5.995287], [5.642926, 5.642954, 13.989003], [2.821574, 2.821454, 5.995287], [2.821574, 2.821454, 13.989003], [2.821574, 2.821454, 21.982719], [-0.0, -0.0, -0.0], [-0.0, -0.0, 7.993716], [-0.0, -0.0, 15.987432], [2.8215, 2.8215, 7.993716], [2.8215, 2.8215, 15.987432], [-0.0, -0.0, 3.996858], [-0.0, -0.0, 11.990574], [-0.0, -0.0, 19.98429], [2.8215, 2.8215, 3.996858], [2.8215, 2.8215, 11.990574], [2.8215, 2.8215, 19.98429], [2.821514, 5.642992, 1.998429], [2.821514, 5.642992, 9.992145], [2.821514, 5.642992, 17.985861], [5.642986, 2.821492, 1.998429], [5.642986, 2.821492, 9.992145], [5.642986, 2.821492, 17.985861], [2.821486, 8e-06, 5.995287], [2.821486, 8e-06, 13.989003], [1.4e-05, 2.821508, 5.995287], [1.4e-05, 2.821508, 13.989003], [1.4e-05, 2.821508, 21.982719], [1.083764, 1.734567, 23.40938], [1.083764, 1.734567, 31.551542], [1.083764, 1.734567, 39.693704], [3.905264, 1.086933, 24.62714], [3.905264, 1.086933, 32.769302], [3.905264, 1.086933, 40.911464], [3.905264, 1.086933, 0.60888], [1.737736, 4.556067, 23.40938], [1.737736, 4.556067, 31.551542], [1.737736, 4.556067, 39.693704], [4.559236, 3.908433, 24.62714], [4.559236, 3.908433, 32.769302], [4.559236, 3.908433, 40.911464], [4.559236, 3.908433, 0.60888], [0.802826, 0.385265, 26.0538], [0.802826, 0.385265, 34.195962], [0.802826, 0.385265, 42.338124], [2.018674, 3.206765, 26.0538], [2.018674, 3.206765, 34.195962], [2.018674, 3.206765, 42.338124], [1.083764, 1.734567, 28.698221], [1.083764, 1.734567, 36.840383], [1.083764, 1.734567, 44.982545], [3.905264, 1.086933, 27.480461], [3.905264, 1.086933, 35.622623], [3.905264, 1.086933, 43.764785], [1.737736, 4.556067, 28.698221], [1.737736, 4.556067, 36.840383], [1.737736, 4.556067, 44.982545], [4.559236, 3.908433, 27.480461], [4.559236, 3.908433, 35.622623], [4.559236, 3.908433, 43.764785], [4.840174, 5.257735, 21.982719], [4.840174, 5.257735, 30.124881], [4.840174, 5.257735, 38.267043], [4.840174, 5.257735, 46.409205], [3.624326, 2.436235, 30.124881], [3.624326, 2.436235, 38.267043], [3.624326, 2.436235, 46.409205], [-0.0, -0.0, 24.01826], [-0.0, -0.0, 32.160422], [-0.0, -0.0, 40.302584], [2.8215, 2.8215, 24.01826], [2.8215, 2.8215, 32.160422], [2.8215, 2.8215, 40.302584], [2.8215, 2.8215, 0.0], [-0.0, -0.0, 28.089341], [-0.0, -0.0, 36.231503], [-0.0, -0.0, 44.373665], [2.8215, 2.8215, 28.089341], [2.8215, 2.8215, 36.231503], [2.8215, 2.8215, 44.373665], [2.933624, 5.314328, 26.0538], [2.933624, 5.314328, 34.195962], [2.933624, 5.314328, 42.338124], [5.530876, 2.492828, 26.0538], [5.530876, 2.492828, 34.195962], [5.530876, 2.492828, 42.338124], [2.709376, 0.328672, 21.982719], [2.709376, 0.328672, 30.124881], [2.709376, 0.328672, 38.267043], [2.709376, 0.328672, 46.409205], [0.112124, 3.150172, 30.124881], [0.112124, 3.150172, 38.267043], [0.112124, 3.150172, 46.409205]]}, "structure_after_relaxing_A": {"symbols": ["O", "O", "O", "O", "O", "O", "O", "O", "O", "O", "O", "O", "O", "O", "O", "O", "O", "O", "O", "O", "O", "O", "O", "O", "O", "O", "O", "O", "O", "O", "O", "O", "O", "Ti", "Ti", "Ti", "Ti", "Ti", "Ti", "Ti", "Ti", "Ti", "Ti", "Ti", "Ba", "Ba", "Ba", "Ba", "Ba", "Ba", "Ba", "Ba", "Ba", "Ba", "Ba", "O", "O", "O", "O", "O", "O", "O", "O", "O", "O", "O", "O", "O", "O", "O", "O", "O", "O", "O", "O", "O", "O", "O", "O", "O", "O", "O", "O", "O", "O", "O", "O", "O", "O", "O", "O", "O", "O", "O", "In", "In", "In", "In", "In", "In", "In", "In", "In", "In", "In", "In", "In", "Y", "Y", "Y", "Y", "Y", "Y", "Y", "Y", "Y", "Y", "Y", "Y", "Y"], "cell": [[5.643, 0.0, 0.0], [0.0, 5.643, 0.0], [0.0, 0.0, 48.444746]], "positions": [[1.100388, 1.58018, 47.940242], [1.410785, 1.410812, 7.993655], [1.407468, 1.461567, 15.983196], [4.232285, 1.410688, 7.993777], [4.198222, 1.465619, 16.013073], [1.586532, 4.548229, 47.925165], [1.410715, 4.232312, 7.993655], [1.382222, 4.278489, 15.963552], [4.232215, 4.232188, 7.993777], [4.236106, 4.276854, 15.995579], [0.080301, 0.005207, 1.958204], [7.4e-05, 4.6e-05, 9.992145], [0.021268, -0.040507, 17.977618], [2.715591, 2.816802, 2.069357], [2.821426, 2.821546, 9.992145], [2.733881, 2.841163, 17.990058], [1.371529, 1.3515, 4.038563], [1.410785, 1.410812, 11.990635], [1.395854, 1.297383, 20.087639], [4.186676, 1.409252, 3.980705], [4.232285, 1.410688, 11.990513], [4.215334, 1.370018, 19.813863], [1.338916, 4.22184, 4.033727], [1.410715, 4.232312, 11.990635], [1.452175, 4.249893, 20.169101], [4.179901, 4.202836, 3.981062], [4.232215, 4.232188, 11.990513], [4.122718, 4.237893, 19.982623], [5.61793, 5.632538, 6.011637], [5.642926, 5.642954, 13.989003], [2.816144, 2.813813, 6.013595], [2.821574, 2.821454, 13.989003], [2.975368, 2.448758, 21.84174], [-0.146745, 0.014251, -0.123085], [0.0, 0.0, 7.993716], [-0.006558, -0.09778, 15.986989], [2.8215, 2.8215, 7.993716], [2.802021, 2.73187, 15.980989], [0.095993, -0.029042, 3.987532], [0.0, 0.0, 11.990574], [-0.050772, 0.109563, 20.004973], [2.907495, 2.795508, 3.992625], [2.8215, 2.8215, 11.990574], [2.818339, 2.919052, 19.999952], [2.812027, 5.593411, 2.044303], [2.821514, 5.642992, 9.992145], [2.791657, 5.639449, 17.944703], [5.663965, 2.76281, 2.043241], [5.642986, 2.821492, 9.992145], [5.621372, 2.823641, 17.976233], [2.836524, -0.010994, 6.01197], [2.821486, 8e-06, 13.989003], [0.010892, 2.809338, 6.013448], [1.4e-05, 2.821508, 13.989003], [-0.009601, 2.932415, 22.011934], [1.013083, 1.877305, 23.921208], [1.083764, 1.734567, 31.551542], [1.081674, 1.752016, 39.701899], [4.025265, 1.15558, 24.53996], [3.905264, 1.086933, 32.769302], [3.923264, 1.118713, 40.904849], [3.980553, 1.032531, 0.04651], [1.983973, 4.735952, 23.358411], [1.737736, 4.556067, 31.551542], [1.738169, 4.569123, 39.697691], [4.593761, 3.974737, 24.539565], [4.559236, 3.908433, 32.769302], [4.540998, 3.945175, 40.920532], [4.654359, 3.970868, 0.058798], [0.890792, 0.349023, 26.127895], [0.802826, 0.385265, 34.195962], [0.838071, 0.420505, 42.332315], [2.092364, 3.295907, 26.090639], [2.018674, 3.206765, 34.195962], [2.005233, 3.238933, 42.333917], [1.166842, 1.72887, 28.71953], [1.083764, 1.734567, 36.840383], [1.118173, 1.731327, 45.05701], [3.99917, 1.153904, 27.421428], [3.905264, 1.086933, 35.622623], [3.94939, 1.128737, 43.727091], [1.748574, 4.533421, 28.770684], [1.737736, 4.556067, 36.840383], [1.743851, 4.562244, 45.038659], [4.592495, 3.966219, 27.412847], [4.559236, 3.908433, 35.622623], [4.566364, 3.946767, 43.764234], [5.17495, 5.68523, 21.879787], [4.849459, 5.264118, 30.122311], [4.840174, 5.257735, 38.267043], [4.964907, 5.381894, 46.398541], [3.665172, 2.443714, 30.130157], [3.624326, 2.436235, 38.267043], [3.568567, 2.513685, 46.318216], [0.178849, -0.01763, 24.092216], [0.0, 0.0, 32.160422], [0.008229, 0.015166, 40.296091], [2.814607, 2.841284, 24.090866], [2.8215, 2.8215, 32.160422], [2.818673, 2.836904, 40.294495], [2.853633, 2.881938, -0.109597], [0.050294, 0.012437, 28.103764], [0.0, 0.0, 36.231503], [0.048912, 0.02616, 44.346646], [2.889179, 2.861389, 28.093334], [2.8215, 2.8215, 36.231503], [2.798265, 2.838962, 44.334288], [3.05643, 5.371176, 26.006287], [2.933624, 5.314328, 34.195962], [2.970442, 5.337042, 42.327132], [5.615338, 2.486682, 25.994964], [5.530876, 2.492828, 34.195962], [5.509632, 2.514041, 42.326001], [2.8997, 0.175514, 21.715277], [2.719044, 0.342714, 30.137578], [2.709376, 0.328672, 38.267043], [2.709502, 0.357811, 46.46054], [0.160799, 3.161556, 30.112875], [0.112124, 3.150172, 38.267043], [0.08023, 3.171263, 46.453797]]}}, "run_times": ["r²SCAN relaxation of a strained layer in the DFT code, 4 runs (20 atoms): 30 to 73 s each on 16 vCPUs (AMD EPYC, Intel Xeon).", "r²SCAN bands and permittivity of a strained layer in the DFT code, 2 runs (20 atoms): 61 to 151 s each on 16 vCPUs (AMD EPYC, Intel Xeon).", "r²SCAN, HSE06, dielectric-dependent hybrid and spin–orbit levels of a strained layer in the DFT code, 2 runs (20 atoms): 98 to 120 s each on 16 vCPUs (AMD EPYC).", "r²SCAN relaxation of the superlattice (120 atoms): 317 s on 16 vCPUs (Intel Xeon)."]}